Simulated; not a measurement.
{"formula": "CuZnGaSe3", "space_group": "Cm", "property": "doping limits", "method": {"name": "r²SCAN supercells of the charged native defects, at one k-point, corrected for their size, and set against HSE06's band edges", "program": "VASP 6.6.1, with our DFT code for the band edges and the permittivity, and pydefect 0.10.1 for the correction", "known_error": "Where two crystals' limits differed by 0.75 eV or more, the one with the lower value had reached the higher measured carrier density in 26 of 26 p-type pairs, mostly against three oxides, and 36 of 47 n-type ones, and in wide gaps the limits can be too hopeful by 0.7 eV or more."}, "notes": ["The limits are from vacancies of Cu, Zn, Ga and Se; interstitial Cu, Zn, Ga and Se; the antisites Se on Cu, Se on Zn, Se on Ga, Cu on Se, Zn on Se, Zn on Cu, Ga on Se, Ga on Cu, Ga on Zn, Cu on Zn, Cu on Ga and Zn on Ga. Net charges are in brackets, with any spin. With its electrons paired, each is taken at its usual charges, or, if it has none, at growing charges of both signs, up to one that is too great for it, and beyond 4 only as far as its ions' full charges lead. Unpaired electrons are tried where one of those states has a level for them. A listed state needn't be the defect's stable one anywhere in the gap, and at a high charge may include carriers that the host traps beside it. The supercell has 48 atoms, and its images lie 9.7 Å apart. There, at one mean-value k-point, away from Γ, VASP relaxed 138 defect structures with PBEsol, and then, with r²SCAN, each defect's best at each charge that it held. A relaxation stops, often at its first step in the second functional, once it is predicted to gain under 4 meV more in the first or 8 meV in the second, and that gain is counted. One that runs out of steps may have up to 50 meV left. The size correction (after Kumagai and Oba) uses a static permittivity of 10.3 to 10.9 by axis, from our DFT code's perturbation theory with r²SCAN. That functional gives this crystal a direct gap of only 0.43 eV, so the permittivity is a rough one, from a coarse k-mesh that avoids the points of high symmetry.", "A limit is the Fermi level at which the first of these native defects costs nothing, and says nothing of whether a dopant dissolves or is shallow.", "The remaining notes are on the crystal's structure and ground state.", "r²SCAN puts Cu's and Ag's filled d levels too high, so such a compound's gap is typically 0.6 to 1.1 eV too narrow, and can close."], "structure": {"cell": {"a": 13.153, "b": 3.971, "c": 5.63, "beta": 115.33}, "sites": [["Cu", "2a", 0, 0, 0], ["Zn", "2a", 0.3358, 0, 0.3422], ["Ga", "2a", 0.6635, 0, 0.6838], ["Se", "2a", 0.1636, 0, 0.4212], ["Se", "2a", 0.4996, 0, 0.763], ["Se", "2a", 0.8347, 0, 0.0857]], "relaxed_in": "r²SCAN", "starting_structure": "a calculated one from the Materials Project"}, "values": {"host_band_gap_eV": 1.19, "p_type_limit_above_valence_band_eV": -0.07, "n_type_limit_below_conduction_band_eV": 0.32, "growth_for_these_limits": "the best for each doping"}, "ground_state": {"method": "r²SCAN", "program": "our DFT code", "energy_above_hull_meV_per_atom": 15, "magnetic_order": "none"}, "notes_on_the_results": {"notes": ["Aligned by the mean electrostatic potential, HSE06's valence-band top lies 0.56 eV below r²SCAN's, and its conduction-band bottom 0.20 eV above r²SCAN's, whose gap is 0.43 eV with the supercell's settings. The chemical potentials are bounded by the crystal's competing phases, calculated in our DFT code with r²SCAN at 0 K. Any lower form of its own formula is ignored. These energies put the crystal 15 meV per atom above its competing phases of other formulas, which is within the functional's error, so it is taken as level with them, which narrows the chemical potentials' range or fixes them.", "p-type limit: −0.07 eV, counted from the valence-band top into the gap, and so inside the band. Only with the Fermi level there would Zn on Cu (+) cost nothing. By HSE06's edges that is too near the edge to tell whether p-type doping is hindered. This is with chemical potentials, counted from the elements at 0 K, of −0.42 eV for Cu, −1.64 eV for Zn, −1.76 eV for Ga and −0.06 eV for Se, in equilibrium with solid ZnSe from the Materials Project, solid CuGaSe₂ from the Materials Project, solid Cu₂GaSe₃ from OQMD and solid ZnGa₂Se₄ from the Materials Project. The limit depends on how stable solid Cu₂GaSe₃ really is, for which only a predicted structure was used.", "In that growth, with the Fermi level at the valence-band top, the formation energies, in the order in which the donors would pin it, are 0.07 eV for Zn on Cu (+), 0.10 eV for Ga on Zn (+), 0.72 eV for Ga on Cu (2+), 2.06 eV for Se on Zn (2+), 2.31 eV for interstitial Zn (2+), 1.17 eV for interstitial Cu (+), 3.57 eV for interstitial Ga (3+), 2.61 eV for the Se vacancy (2+), 1.47 eV for Se on Ga (+), 4.64 eV for Cu on Se (3+), 1.60 eV for Se on Cu (+), 3.21 eV for interstitial Ga (2+, spin 1/2), 1.88 eV for Ga on Cu (+, spin 1/2), 5.89 eV for Ga on Se (3+), 4.14 eV for Zn on Se (2+), 2.25 eV for Se on Zn (+, spin 1/2), 4.92 eV for Ga on Se (2+, spin 1/2), 2.83 eV for the Se vacancy (+, spin 1/2), 3.10 eV for interstitial Zn (+, spin 1/2), 3.23 eV for interstitial Ga (+), 3.33 eV for Cu on Se (+), 4.18 eV for Ga on Se (+) and 4.32 eV for Zn on Se (+, spin 1/2). Where a defect costs more at a greater charge, by these energies it never takes that charge with the Fermi level in the gap. Zn on Cu (+) has 4 Se at 2.44 to 2.51 Å, where Cu had 4 Se at 2.39 to 2.43 Å.", "n-type limit: 0.32 eV, counted from the conduction-band bottom into the gap. With the Fermi level there, Cu on Zn (−) costs nothing. This is with chemical potentials, counted from the elements at 0 K, of 0.00 eV for Cu, −0.81 eV for Zn, −0.51 eV for Ga and −0.89 eV for Se, in equilibrium with elemental Cu, solid ZnSe from the Materials Project, solid CuGaSe₂ from the Materials Project and solid ZnGa₂Se₄ from the Materials Project.", "In that growth, with the Fermi level at the conduction-band bottom, the formation energies, in the order in which the acceptors would pin it, are −0.32 eV for Cu on Zn (−), −0.26 eV for Zn on Ga (−), −0.25 eV for the Cu vacancy (−), −0.01 eV for the Zn vacancy (2−), 0.11 eV for Cu on Ga (2−), 1.13 eV for the Ga vacancy (3−), 0.41 eV for Cu on Ga (−, spin 1/2), 0.55 eV for the Zn vacancy (−, spin 1/2), 1.16 eV for the Ga vacancy (2−, spin 1/2), 2.71 eV for Ga on Se (3−), 2.06 eV for the Se vacancy (2−), 4.18 eV for Zn on Se (4−), 2.32 eV for Ga on Se (2−, spin 1/2), 3.67 eV for Cu on Se (3−), 4.93 eV for Cu on Se (4−, spin 1/2), 4.05 eV for Zn on Se (3−, spin 1/2), 3.01 eV for Cu on Se (2−, spin 1/2), 3.28 eV for Zn on Se (2−), 1.84 eV for Ga on Zn (−), 2.01 eV for Ga on Se (−), 2.27 eV for the Se vacancy (−, spin 1/2), 2.27 eV for Cu on Se (−), 4.59 eV for interstitial Se (2−), 2.88 eV for Zn on Se (−, spin 1/2) and 4.37 eV for interstitial Se (−, spin 1/2). Where a defect costs more at a greater charge, by these energies it never takes that charge with the Fermi level in the gap. Cu on Zn (−) has 4 Se at 2.39 Å, where Zn had 4 Se at 2.43 to 2.49 Å.", "Se on Cu (3+), Se on Cu (2+), Se on Zn (4+), Se on Zn (3+), Se on Ga (3+), Se on Ga (2+), Cu on Se (2+), Zn on Se (4+), Zn on Se (3+), Ga on Se (5+) and Ga on Se (4+) are left out, since each doesn't hold that charge here, and takes electrons from the valence band or from distant atoms. Whether a defect holds a charge was tested only in PBEsol or r²SCAN, so a state that is left out might be held with the Fermi level between r²SCAN's band edge and HSE06's. The p-type limit lies beyond r²SCAN's own band edge, so such a state could pin the Fermi level sooner. A hole or an electron in a wide orbital that is made of a band's own states is taken to move with that band's edge from r²SCAN to HSE06. The formation energies above include that change, which is 0.56 eV for Se on Zn (+, spin 1/2), 1.13 eV for Ga on Se (3+) and 0.56 eV for Ga on Se (2+, spin 1/2)."]}, "run_times": {"this_property": ["Our DFT code, r²SCAN single point (6 atoms, 64 k-points): 9 s on 4 vCPUs (AMD EPYC).", "Our DFT code, HSE06 single point with band energies (6 atoms, 135 k-points, bands at 3 k-points): 2.0 min on 16 vCPUs (AMD EPYC).", "Our DFT code, r²SCAN single point with band energies (6 atoms, 135 k-points, bands at 4 k-points): 13 s on 4 vCPUs (AMD EPYC).", "Our DFT code, r²SCAN DFPT permittivity and Born charges with their ground state (6 atoms, 72 k-points): 1.7 min on 16 vCPUs (AMD EPYC).", "Our DFT code, r²SCAN DFPT Γ-point phonons with their ground state (6 atoms, 72 k-points): 6.8 min on 16 vCPUs (AMD EPYC).", "pydefect, finite-size charge corrections, 186 runs: 2 to 4 s each on 4 vCPUs, summing to 7.2 min.", "Its runs, timed or not, include those on the perfect crystal, and any on an element, but not those behind its hull of competing phases."]}}